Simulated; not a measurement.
{"formula": "Sc2MgCrC", "space_group": "P4/mmm", "property": "plasma frequency and Fermi velocity", "method": {"name": "r²SCAN", "program": "The DFT code and BoltzTraP2 26.3.1", "known_error": "In our tests on 28 metals, its plasma frequencies missed the measured ones by 13% in the median and were mostly too high, most of all in the magnets Fe and FeSn, at 1.7 and 2.6 times the measured."}, "notes": ["BoltzTraP2 interpolated the bands from 231 irreducible k-points. The sums over the Fermi surface are at 300 K, without spin–orbit coupling. The plasma frequency is Drude's, unscreened. All electrons are taken to have one mean free path λ, which isn't calculated. Correlations that make electrons heavier are left out.", "These are the figures of the magnetic order that is given, and can change much with that order.", "The remaining notes are on the crystal's structure and ground state.", "r²SCAN puts the magnetic metals Cr, Fe and Co too low in energy beside many of their compounds, so one that has been made can seem unstable, most of all where that element is among its competing phases.", "r²SCAN can give a metal moments that are too large, or that the real one lacks, and can choose the wrong order."], "structure": {"cell": {"a": 4.674, "c": 3.931}, "sites": [["Sc", "2e", 0, 0.5, 0.5], ["Mg", "1a", 0, 0, 0], ["Cr", "1c", 0.5, 0.5, 0], ["C", "1d", 0.5, 0.5, 0.5]], "relaxed_in": "r²SCAN", "starting_structure": "a calculated one from the Alexandria database"}, "values": {"plasma_frequency_eV": 2.29, "rms_fermi_velocity_1e5_m_per_s": 3.41, "resistivity_times_mean_free_path_1e-16_ohm_m2": 33.6, "lowest_plasma_frequency_eV": 2.25, "highest_plasma_frequency_eV": 2.38, "resistivity_times_mean_free_path_along_best_axis_1e-16_ohm_m2": 30.8, "resistivity_times_mean_free_path_along_worst_axis_1e-16_ohm_m2": 35.2, "spin_polarisation_of_current_percent": -10}, "ground_state": {"method": "r²SCAN", "program": "dft", "energy_above_hull_meV_per_atom": 91, "magnetic_order": "ferromagnetic"}, "notes_on_the_results": {"notes": ["The plasma frequency is 2.25 eV in the ab plane and 2.38 along c, with a root mean square of 2.29.", "The resistivity times λ is 35.2 × 10⁻¹⁶ Ω m² in the ab plane and 30.8 along c, with a harmonic mean of 33.6.", "The mean plasma frequency is 1.53 eV for the majority spin and 1.70 eV for the minority spin, which add in squares. In these sums the two spins have 0.09 and 0.20 states per eV and atom, with root-mean-square velocities of 4.10 and 3.05 × 10⁵ m/s. With one relaxation time, the current's spin polarisation is 10%, in favour of the minority spin."]}, "run_times": {"this_property": ["r²SCAN single point with band energies (5 atoms, 1,008 k-points, bands at 90 k-points, spin-polarised): 23 s on 4 vCPUs (Intel Xeon).", "r²SCAN single point with band energies, 2 runs (5 atoms, 1,008 k-points, spin-polarised): 7 s (bands at 320 k-points) and 12 s (bands at 231 k-points) on 16 vCPUs.", "BoltzTraP2, band interpolation and Boltzmann transport, 2 runs (5 atoms): 4 s (9 bands, 231 irreducible k-points) and 5 s (8 bands, 90 irreducible k-points) on 4 vCPUs (AMD EPYC).", "Together these used 7.2 vCPU-minutes."]}}